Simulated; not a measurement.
{"formula": "NbPd5As", "space_group": "P4/mmm", "property": "optical response and colour of a metal", "method": {"name": "r²SCAN", "program": "dft", "known_error": "In our tests on 21 metals, its reflectance near 633 nm missed the measured one by 4 percentage points in the median, but by 19 to 28 in copper, TiN and AuAl₂, and in an earlier test by 38 in VN."}, "notes": ["The spectrum is that of independent particles, without local fields or spin–orbit coupling. The free electrons' damping isn't calculated, but taken as 0.1 eV. The transitions between bands are smeared by 0.1 eV, and their lifetimes, which would smooth peaks and dips, are left out.", "A reflectance is a flat surface's at normal incidence, and the colour is that of its mirror reflection in daylight. They and ε are means over polarisations. The film is free-standing and has that mean ε, and the sunlight is AM1.5G. The sphere is far smaller than the wavelength, and a value for a range is a mean over photon energy. The dip is the lowest clear local minimum from 390 to 750 nm, and its place is only rough.", "These are the figures of the magnetic order that is given, and can change much with that order. The plasma energy and colour can be far off if the moments are false.", "The lowest plasmon is taken as the first energy at which ε₁ rises through zero with an ε₂ under 2, or under 5 if that zero is sharp. The strongest peak of energy loss can lie far higher. Over 8 eV ε₁ often grazes zero, so the plasmon can be many eV wide, and another zero could have counted. Its energy hasn't been tested against measurement."], "caution": "The crystal's structure or ground state is in some doubt; see the notes after the results.", "values": {"unscreened_plasma_energy_of_free_electrons_eV": 2.7, "least_unscreened_plasma_energy_over_polarisations_eV": 2.09, "polarisation_of_plasmon_and_onset": "across c", "lowest_plasmon_eV": 21.16, "interband_onset_eV": null, "reflectance_percent": {"450 nm": 56, "550 nm": 56, "633 nm": 62, "650 nm": 63}, "permittivity_at_633_nm": {"ε1": -2.0, "ε2": 32}, "dip_in_reflectance": {"wavelength_nm": 420, "reflectance_percent": 54}, "interband_ε2": {"0.5 eV": 60, "0.75 eV": 38, "1 eV": 29, "1.25 eV": 27, "1.5 eV": 38, "2 eV": 30, "3 eV": 21, "5 eV": 7.8}, "plasmonic_quality_−ε1/ε2_at_633_nm": 0.06, "colour_CIELAB": {"L*": 80, "a*": 3, "b*": 1, "C*": 3}, "sunlight_absorbed_by_an_opaque_piece_percent": 41, "daylight_through_a_10_nm_film_percent": 17, "width_of_hyperbolic_range_eV": 0.0, "absorption_of_a_small_sphere_in_water_um2_per_um3": {"400 to 700 nm": 11, "700 to 1350 nm": 3.1}, "mean_interband_ε2_from_800_to_2500_nm": 36}, "structure": {"cell": {"a": 3.973, "c": 7.091}, "sites": [["Nb", "1a", 0, 0, 0], ["Pd", "1c", 0.5, 0.5, 0], ["Pd", "4i", 0, 0.5, 0.2761], ["As", "1d", 0.5, 0.5, 0.5]], "relaxed_in": "r²SCAN", "starting_structure": "a calculated one from the Alexandria database"}, "ground_state": {"method": "r²SCAN", "program": "dft", "energy_above_hull_meV_per_atom": 55, "magnetic_order": "ferromagnetic", "kind_of_order_is_decided_in_this_method": false}, "notes_on_the_results": {"notes": ["The free electrons' plasma energy is 2.70 eV (3.0 across c and 2.1 along c). The plasmon is given for light polarised across c, where the crystal conducts best. That polarisation's ε₁ first rises through zero at 0.49 eV, but with an ε₂ of 68 that is too damped to count as a plasmon. The lowest zero that is sharp, or has little loss, is the plasmon at 21.16 eV.", "Up to 8 eV, the mean ε₂ of the transitions between bands has a local peak of 39 at 1.7 eV. For light polarised across c, the ε₂ of the transitions between bands is already over 1 at 0.3 eV, the lowest energy that is looked at, so no onset is given. A clear window, in which it stays under 1 just above the plasmon, is looked for only where the plasmon lies under 5 eV.", "At 633 nm, depending on the polarisation, it reflects 61% across c and 65% along c, a contrast of 4 points.", "The absorption of a small sphere of it in water has no strong, clear peak between 0.5 and 5 eV, but rises to 67 μm² per μm³ by 5 eV. The sphere's plasmon needs ε₁ near −3.5 and a small ε₂.", "From 2.10 eV to 3.08 eV, ε₁ is negative for one polarisation and positive for another, and that is the widest of several such stretches. But to count as hyperbolic it has to be larger in size than ε₂ in both, and no such range is 0.05 eV wide. Within that stretch it comes nearest at 2.92 eV, where ε is 1.8 + 19i across c and −5.6 + 23i along c.", "The remaining notes are on the crystal's structure and ground state.", "The magnetic order is undecided, since the lowest states are too close to rank with confidence. DFT often gives a metal weak moments that the real one lacks, so this one's may not be real."]}, "run_times": {"this_property": ["r²SCAN single point with independent-particle optics (7 atoms, 784 k-points, 196-point k-mesh for the optics, 125 bands, k·p interpolation between the k-points, spin-polarised): 2.0 min on 4 vCPUs (AMD EPYC)."]}}